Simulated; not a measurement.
{"formula": "BaCuSeF", "space_group": "P4/nmm", "property": "dielectric response", "method": {"name": "r²SCAN perturbation theory, at 0 K", "program": "dft", "known_error": "In our tests against measurements, in r²SCAN, electronic permittivities over 5, in transition metals' compounds, were typically 16% too high (12 crystals), and static ones under 20 in those compounds were 13% off (10, mostly measured at room temperature)."}, "notes": ["Our six compounds of Cu had electronic permittivities 15 to 38% too high.", "The indices and the reflectance, at normal incidence, hold well below the gap and above the vibrations, and the polarisability is by Clausius and Mossotti's relation. A single permittivity is a mean over directions, and the single index and the reflectance follow from the mean electronic permittivity. The principal indices are listed lowest first, and the birefringence is their spread.", "Tensors have x along a and y in the plane of a and b, and a Born tensor is that of the atom at its site's listed position, with a row for each direction of the field.", "The listed frequencies are harmonic, at Γ and transverse, with each degenerate set given once. Stability away from Γ wasn't calculated.", "The remaining notes are on the crystal's structure and ground state.", "r²SCAN puts Cu's and Ag's filled d levels too high, so such a compound's gap is typically 0.6 to 1.1 eV too narrow, and can close."], "caution": "Some of these results are doubtful; see the notes after them.", "values": {"static_permittivity": 13.0, "electronic_permittivity": 5.45, "ionic_permittivity": 7.53, "refractive_index": 2.34, "principal_refractive_indices": [2.064, 2.46, 2.46], "birefringence": 0.396, "reflectance_below_the_gap": 0.16, "electronic_polarisability_Å3_per_formula_unit": 11.7, "static_permittivity_tensor": [[13.3, 0, 0], [0, 13.3, 0], [0, 0, 12.3]], "electronic_permittivity_tensor": [[6.05, 0, 0], [0, 6.05, 0], [0, 0, 4.26]], "born_charges_e": [{"site": "Ba", "mean": 2.97, "tensor": [[2.73, 0, 0], [0, 2.73, 0], [0, 0, 3.46]]}, {"site": "Cu", "mean": 0.88, "tensor": [[1.17, 0, 0], [0, 1.17, 0], [0, 0, 0.28]]}, {"site": "Se", "mean": -2.11, "tensor": [[-2.49, 0, 0], [0, -2.49, 0], [0, 0, -1.34]]}, {"site": "F", "mean": -1.74, "tensor": [[-1.41, 0, 0], [0, -1.41, 0], [0, 0, -2.4]]}], "infrared_active_frequencies_cm-1": [69, 87, 116, 128, 205, 275], "permittivity_that_each_adds": [0.02, 1.2, 3.46, 0.66, 1.37, 0.84], "other_optical_frequencies_cm-1": [16, 86, 97, 133, 156, 172, 208, 264], "highest_polar_longitudinal_frequency_cm-1": 355}, "structure": {"origin_choice": 2, "cell": {"a": 4.221, "c": 9.174}, "sites": [["Ba", "2c", 0.25, 0.25, 0.3289], ["Cu", "2a", 0.75, 0.25, 0], ["Se", "2c", 0.25, 0.25, 0.8484], ["F", "2b", 0.75, 0.25, 0.5]], "relaxed_in": "r²SCAN", "starting_structure": "a calculated one from the Materials Project"}, "ground_state": {"method": "r²SCAN", "program": "dft", "energy_above_hull_meV_per_atom": 0, "magnetic_order": "none"}, "notes_on_the_results": {"notes": ["Of the 7.53 that the ions add to the mean permittivity, 3.46 comes from the vibration at 116 cm⁻¹ (kinetic energy 69% Se and 22% Cu), 1.37 from that at 205 cm⁻¹ (88% F and 12% Ba) and 1.20 from that at 87 cm⁻¹ (47% Ba, 31% Se and 20% Cu). The polar vibrations' mean frequency, weighted by what each adds and taken over inverse squares, is 123 cm⁻¹.", "The lowest optical vibration's kinetic energy is 71% Cu and 26% Se, and the highest one's 89% F.", "The lowest frequency is too near zero to tell whether the crystal would distort, since for such a vibration a real one under 20 cm⁻¹ can't be told from an imaginary one.", "The structure's symmetry forbids piezoelectricity."]}, "run_times": {"this_property": ["r²SCAN DFPT Γ-point phonons, permittivity and Born charges with their ground state (8 atoms, 100 k-points, 400-point k-mesh for the field's response in a reduced basis): 1.8 min on 16 vCPUs (AMD EPYC)."]}}